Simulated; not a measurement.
{"formula": "Ca3Ga2P4", "space_group": "C2/c", "property": "point defect", "of": {"defect": "Ga on P's site", "site": ["P", "8f", 0.1141, 0.3279, 0.4785]}, "method": {"name": "r²SCAN supercell at one k-point, searched from several starting structures in PBEsol, corrected for its size, and set against HSE06's band edges", "program": "VASP 6.6.1, with our DFT code for the band edges and the permittivity, and pydefect 0.10.1 for the correction", "known_error": "This sort of defect wasn't checked systematically, but donors' levels deeper than 0.1 eV were 0.4 eV from measured ones on average, and anion vacancies' 0.6 eV; formation energies were 0.5 eV off for Schottky and Frenkel pairs, nearly all in halides, and a like calculation of neutral oxygen vacancies was 0.8 eV off."}, "notes": ["The remaining notes are on the crystal's structure and ground state.", "The gap in r²SCAN is typically 20 to 30% too narrow, by our tests."], "caution": "Some of these results are doubtful; see the notes after them.", "structure": {"cell": {"a": 12.619, "b": 9.851, "c": 6.454, "beta": 91.02}, "sites": [["Ca", "4e", 0, 0.1004, 0.25], ["Ca", "8f", 0.1215, 0.3728, 0.9759], ["Ga", "8f", 0.2026, 0.1213, 0.5918], ["P", "8f", 0.1141, 0.3279, 0.4785], ["P", "8f", 0.1539, 0.088, 0.9382]], "relaxed_in": "r²SCAN", "starting_structure": "a calculated one from the Materials Project"}, "values": {"host_band_gap_eV": 1.69, "stable_charges": [2, 1, 0, -1, -2], "transition_levels": [{"charges": "+2/+1", "above_valence_band_eV": 0.0, "below_conduction_band_eV": 1.68}, {"charges": "+1/0", "above_valence_band_eV": 0.21, "below_conduction_band_eV": 1.47}, {"charges": "0/-1", "above_valence_band_eV": 0.47, "below_conduction_band_eV": 1.21}, {"charges": "-1/-2", "above_valence_band_eV": 1.14, "below_conduction_band_eV": 0.54}], "formation_energy_with_fermi_level_at_valence_band_top_eV": {"+2": 2.08, "+1": 2.08, "0": 2.3, "-1": 2.77, "-2": 3.91}, "formation_energy_with_fermi_level_in_mid_gap_eV": 1.93, "growth_for_these_energies": {"favours_the_defect": "most", "chemical_potentials_from_elements_at_0_K_eV": {"Ga": -0.31, "P": -0.77}, "in_equilibrium_with": ["solid Ca₃GaP₃ (structure by analogy)", "solid CaGa₂P₂ from the Materials Project"]}, "opposite_growth": {"chemical_potentials_from_elements_at_0_K_eV": {"Ga": -0.46, "P": -0.59}, "in_equilibrium_with": ["solid GaP from the Materials Project", "solid Ca₅Ga₂P₆ (structure by analogy)"], "adds_to_formation_energy_eV": 0.33}, "unpaired_electrons": {"+2": 0, "+1": 1, "0": 0, "-1": 1, "-2": 0}, "capture_of_a_carrier": {"charge_before": -2, "captures": "hole", "zero_phonon_line_eV": 1.14, "relaxation_energy_eV": 0.27, "mean_phonon_energy_meV": 29, "huang_rhys_factor": 9.3, "classical_barrier_to_nonradiative_capture_eV": 0.73, "emission_peak_if_radiative_eV": 0.88, "emission_width_at_300_K_eV": 0.29}}, "ground_state": {"method": "r²SCAN", "program": "our DFT code", "energy_above_hull_meV_per_atom": 0, "magnetic_order": "none"}, "notes_on_the_results": {"notes": ["Charges from +2 to −2 were calculated, in a supercell of 54 atoms whose images lie 9.9 Å apart. There, at one mean-value k-point, away from Γ, VASP relaxed 15 defect structures with PBEsol, and then, with r²SCAN, the best at each charge that the defect held. A relaxation stops, often at its first step in the second functional, once it is predicted to gain under 4 meV more in the first or 8 meV in the second, and that gain is counted. One that runs out of steps may have up to 50 meV left. The size correction (after Kumagai and Oba) uses a static permittivity of 15 to 24 by axis. Of two sites it is on the one that is lowest at a charge of −2, by 0.58 eV in PBEsol. Its other charges were started only there, and on another site its levels may differ.", "Aligned by the mean electrostatic potential, HSE06's valence-band top lies 0.22 eV below r²SCAN's, and its conduction-band bottom 0.15 eV above r²SCAN's, whose gap is 1.31 eV with the supercell's settings. Unless it is said below, a deep level stays put while those edges move, so its depth changes by that edge's shift.", "At a charge of −2, it has 2 Ga at 2.45 Å and 5 Ca at 2.85 to 3.17 Å, where P had 2 Ga at 2.42 Å and 5 Ca at 2.95 to 3.28 Å. At a charge of −1, with one unpaired electron and 45% of the atoms' spin on one Ga, it has 2 Ga at 2.47 Å and 5 Ca at 2.91 to 3.33 Å, where P had 2 Ga at 2.42 Å and 5 Ca at 2.95 to 3.28 Å. At a charge of 0, it has 2 Ga at 2.46 to 2.51 Å and 4 Ca at 2.96 to 3.44 Å, where P had 2 Ga at 2.42 Å and 5 Ca at 2.95 to 3.28 Å (of which 1 Ca is now 3.64 Å away). At a charge of +1, with one unpaired electron and 36% of the atoms' spin on one Ga, it has 2 Ga at 2.52 to 2.63 Å and 4 Ca at 3.02 to 3.31 Å, where P had 2 Ga at 2.42 Å and 5 Ca at 2.95 to 3.28 Å (of which 1 Ca is now 3.92 Å away), and lies 0.4 Å off the site. At a charge of +2, it has 2 Ga at 2.55 to 2.68 Å and 4 Ca at 3.12 to 3.48 Å, where P had 2 Ga at 2.42 Å and 5 Ca at 2.95 to 3.28 Å (of which 1 Ca is now 4.19 Å away), and lies 0.6 Å off the site.", "At a charge of −2 the defect can capture a hole from the valence-band top, which frees 1.14 eV. The atoms then move, by 2.1 amu^½ Å in mass-weighted distance, and give 0.27 eV to phonons, so the emission peaks at 0.88 eV. Of that relaxation, 0.11 eV is the correction for the cell's size, mostly for the ions' polarisation beyond it. The motion and its forces are only those within the cell. By the forces that set off that motion, the phonons' mean energy is 29 meV, and so the Huang–Rhys factor is 9.3. That makes the band 0.20 eV wide at half its height in the cold, and 0.29 eV at 300 K. The two states' parabolas cross 0.73 eV up, which is the classical barrier to capture without light. Any error in HSE06's gap passes into these energies. Stiff modes rule the phonons' mean energy, so the Huang–Rhys factor is a lower bound. In our tests in GaN, this method's emission peaks were 0.15 to 0.9 eV too low.", "That near the valence-band top, and at so high a charge, (+2/+1) may not lie in the gap at all, given the error of the correction for the cell's size.", "The level (+2/+1) lies inside r²SCAN's own valence band, and would leave the gap if it moved with that edge to HSE06's. The level (+1/0) lies inside r²SCAN's own valence band, and would leave the gap if it moved with that edge to HSE06's. The charge +1 is stable by only 0.11 eV, which is within this method's error, so it may not be stable at all. Only the nearest neighbours are listed, so longer bonds may be left out."]}, "run_times": {"this_property": ["Our DFT code, r²SCAN single point (18 atoms, 24 k-points): 9 s on 4 vCPUs (AMD EPYC).", "Our DFT code, HSE06 single point with band energies (18 atoms, 50 k-points, bands at 3 k-points): 3.1 min on 32 vCPUs (AMD EPYC).", "Our DFT code, r²SCAN single point with band energies (18 atoms, 50 k-points, bands at 4 k-points): 15 s on 4 vCPUs (AMD EPYC).", "Our DFT code, r²SCAN DFPT Γ-point phonons, permittivity and Born charges with their ground state (18 atoms, 72 k-points, further k-points of its own for the field's response): 3.2 min on 16 vCPUs (AMD EPYC).", "pydefect, finite-size charge corrections, 17 runs: 2 to 3 s each on 4 vCPUs (Intel Xeon), summing to 36 s.", "Its runs, timed or not, include those on the perfect crystal, and any on an element, but not those behind its hull of competing phases."]}}